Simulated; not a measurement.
{"formula": "Cs4Ni3F10", "space_group": "Cmce", "property": "dielectric response", "method": {"name": "r²SCAN+U (U = 2.4 eV on Ni) finite displacements for the vibrations and the Born charges, by forces and Berry phases, and HSE06 perturbation theory for the electronic permittivity, at 0 K, in its magnetic order", "program": "dft", "known_error": "In our tests of this method on magnetic insulators in which HSE06 gave a value, most of them with a U, the electronic permittivity was typically 5% from the measured one (12 crystals, whose mean errors reached 10%), and the static one typically 7% (15, many measured at room temperature, whose mean errors reached 21%)."}, "notes": ["Perturbation theory here doesn't take r²SCAN with spin, so the electronic permittivity is HSE06's, on the same structure.", "The indices and the reflectance, at normal incidence, hold well below the gap and above the vibrations, and the polarisability is by Clausius and Mossotti's relation. A single permittivity is a mean over directions, and the single index and the reflectance follow from the mean electronic permittivity. The principal indices are listed lowest first, and the birefringence is their spread.", "Tensors have x along a and y in the plane of a and b, and a Born tensor is that of the atom at its site's listed position, with a row for each direction of the field. An element's sites are numbered in the structure's order.", "The listed frequencies are harmonic, at Γ and transverse, with each degenerate set given once. Stability away from Γ wasn't calculated.", "The remaining notes are on the crystal's structure and ground state.", "In our tests on five chlorides and bromides, the gap in r²SCAN with a U was up to 1.5 eV too narrow. We have tested no fluoride, whose gap may be several eV too narrow.", "r²SCAN+U can choose the wrong magnetic order, or give one to a crystal that really has none."], "values": {"static_permittivity": 6.72, "electronic_permittivity": 2.33, "ionic_permittivity": 4.39, "refractive_index": 1.53, "principal_refractive_indices": [1.526, 1.526, 1.527], "birefringence": 0.001, "reflectance_below_the_gap": 0.043, "electronic_polarisability_Å3_per_formula_unit": 22.4, "static_permittivity_tensor": [[6.1, 0, 0], [0, 5.86, 0], [0, 0, 8.21]], "electronic_permittivity_tensor": [[2.33, 0, 0], [0, 2.33, 0], [0, 0, 2.33]], "born_charges_e": [{"site": "Cs1", "mean": 1.38, "tensor": [[1.41, 0, 0], [0, 1.38, 0.08], [0, 0.09, 1.33]]}, {"site": "Cs2", "mean": 1.36, "tensor": [[1.4, 0, 0], [0, 1.41, 0.15], [0, 0.13, 1.26]]}, {"site": "Ni1", "mean": 1.96, "tensor": [[1.76, 0, 0], [0, 1.95, -0.31], [0, -0.36, 2.16]]}, {"site": "Ni2", "mean": 2.08, "tensor": [[2.06, 0, 0], [0, 2.02, -0.16], [0, -0.16, 2.15]]}, {"site": "F1", "mean": -1.17, "tensor": [[-1.41, 0, 0.42], [0, -0.85, 0], [0.43, 0, -1.27]]}, {"site": "F2", "mean": -1.15, "tensor": [[-0.93, 0, 0], [0, -1.2, -0.03], [0, 0, -1.33]]}, {"site": "F3", "mean": -1.17, "tensor": [[-1.05, 0, 0], [0, -1.55, 0.03], [0, 0.05, -0.91]]}, {"site": "F4", "mean": -1.15, "tensor": [[-1.19, -0.15, -0.09], [-0.13, -1.1, 0.14], [-0.11, 0.16, -1.16]]}], "infrared_active_frequencies_cm-1": [36, 49, 50, 65, 72, 72, 81, 83, 96, 97, 99, 103, 114, 122, 136, 144, 164, 179, 181, 196, 203, 223, 252, 253, 256, 260, 266, 267, 278, 293, 322, 367, 379, 384, 388, 404, 413, 428, 428, 448, 479], "permittivity_that_each_adds": [0.01, 0.63, 0.0, 0.02, 0.0, 0.3, 0.29, 0.01, 0.07, 0.7, 0.59, 0.17, 0.15, 0.04, 0.04, 0.02, 0.01, 0.01, 0.01, 0.1, 0.07, 0.01, 0.11, 0.0, 0.13, 0.02, 0.04, 0.04, 0.0, 0.02, 0.22, 0.15, 0.03, 0.05, 0.18, 0.0, 0.02, 0.07, 0.02, 0.03, 0.0], "other_optical_frequencies_cm-1": [45, 46, 46, 48, 51, 60, 65, 71, 72, 73, 75, 75, 79, 84, 93, 99, 111, 112, 116, 118, 126, 127, 130, 151, 163, 164, 170, 172, 173, 183, 196, 212, 220, 222, 226, 230, 231, 248, 254, 256, 258, 259, 268, 272, 282, 325, 328, 332, 336, 364, 365, 383, 386, 419, 426, 431, 447, 482], "highest_polar_longitudinal_frequency_cm-1": 482}, "structure": {"cell": {"a": 6.146, "b": 14.472, "c": 13.717}, "sites": [["Cs", "8f", 0, 0.0467, 0.3609], ["Cs", "8f", 0, 0.2457, 0.1123], ["Ni", "4a", 0, 0, 0], ["Ni", "8f", 0, 0.1172, 0.8461], ["F", "8e", 0.25, 0.3883, 0.25], ["F", "8f", 0, 0.0264, 0.1437], ["F", "8f", 0, 0.2489, 0.3507], ["F", "16g", 0.2135, 0.0987, 0.9612]], "relaxed_in": "r²SCAN+U (U = 2.4 eV on Ni)", "starting_structure": "a measured one from the Crystallography Open Database"}, "ground_state": {"method": "r²SCAN+U", "program": "dft", "energy_above_hull_meV_per_atom": 0, "magnetic_order": "antiferromagnetic"}, "notes_on_the_results": {"notes": ["Of the 4.39 that the ions add to the mean permittivity, 0.70 comes from the vibration at 97 cm⁻¹ (kinetic energy 37% Cs, 36% F and 27% Ni), 0.63 from that at 49 cm⁻¹ (84% Cs) and 0.59 from that at 99 cm⁻¹ (44% F, 28% Cs and 28% Ni). The polar vibrations' mean frequency, weighted by what each adds and taken over inverse squares, is 88 cm⁻¹.", "The lowest optical vibration's kinetic energy is 70% Cs, 17% F and 14% Ni, and the highest one's 92% F.", "The structure's symmetry forbids piezoelectricity.", "For comparison, the crystal was relaxed again and calculated wholly in PBEsol, with a U of 6.2 eV on Ni. Its volume there is 1.4% smaller. Its gap on the k-mesh is then 5.16 eV. That gives a mean electronic permittivity of 2.52 and a static one of 7.93, with the lowest vibration at 36 cm⁻¹. That relaxation, and any run in PBEsol with phonons or Berry phases, count in this record's times, but not in its values."]}, "run_times": {"this_property": ["r²SCAN+U finite-difference Γ-point phonons with their ground state (34 atoms, 16 k-points, spin-polarised): 21 min on 16 vCPUs (Intel Xeon).", "r²SCAN+U single point with Berry-phase polarisation, 32 runs (34 atoms, 32 k-points, spin-polarised): 19 to 79 s each on 16 vCPUs, summing to 27 min.", "HSE06 single point (34 atoms, 6 k-points, spin-polarised): 65 s on 16 vCPUs (Intel Xeon).", "HSE06 DFPT permittivity and Born charges with their ground state (34 atoms, 6 k-points, further k-points of its own for the field's response, spin-polarised): 11 min on 32 vCPUs (Intel Xeon).", "PBEsol+U single point (34 atoms, 16 k-points, spin-polarised): 34 s on 4 vCPUs (Intel Xeon).", "PBEsol+U single point (34 atoms, 80 k-points, spin-polarised): 41 s on 16 vCPUs (Intel Xeon).", "PBEsol+U relaxation (34 atoms, 16 k-points, spin-polarised, 5 steps): 41 s on 16 vCPUs (Intel Xeon).", "PBEsol+U single point with band energies, 3 runs (34 atoms, 80 k-points, spin-polarised): from 52 s (bands at 21 k-points) to 3.6 min (bands at 105 k-points) on 16 vCPUs (Intel Xeon), summing to 6.7 min.", "PBEsol+U DFPT Γ-point phonons, permittivity and Born charges with their ground state (34 atoms, 16 k-points, further k-points of its own for the field's response, spin-polarised): 5.5 min on 16 vCPUs (Intel Xeon).", "Together these used 23 vCPU-hours."]}}